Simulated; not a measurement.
{"formula": "ScHf4Ru5", "space_group": "P4/mmm", "property": "plasma frequency and Fermi velocity", "method": {"name": "r²SCAN", "program": "The DFT code and BoltzTraP2 26.3.1", "known_error": "In our tests on 28 metals, its plasma frequencies missed the measured ones by 13% in the median and were mostly too high, most of all in the magnets Fe and FeSn, at 1.7 and 2.6 times the measured."}, "notes": ["BoltzTraP2 interpolated the bands from 814 irreducible k-points. The sums over the Fermi surface are at 300 K, without spin–orbit coupling. The plasma frequency is Drude's, unscreened. All electrons are taken to have one mean free path λ, which isn't calculated. Correlations that make electrons heavier are left out."], "structure": {"cell": {"a": 3.225, "c": 16.135}, "sites": [["Sc", "1a", 0, 0, 0], ["Hf", "2g", 0, 0, 0.197], ["Hf", "2g", 0, 0, 0.3991], ["Ru", "1d", 0.5, 0.5, 0.5], ["Ru", "2h", 0.5, 0.5, 0.1028], ["Ru", "2h", 0.5, 0.5, 0.301]], "relaxed_in": "r²SCAN", "starting_structure": "a calculated one from the Alexandria database"}, "values": {"plasma_frequency_eV": 4.53, "rms_fermi_velocity_1e5_m_per_s": 7.62, "resistivity_times_mean_free_path_1e-16_ohm_m2": 19.1, "lowest_plasma_frequency_eV": 4.09, "highest_plasma_frequency_eV": 4.73, "resistivity_times_mean_free_path_along_best_axis_1e-16_ohm_m2": 17.4, "resistivity_times_mean_free_path_along_worst_axis_1e-16_ohm_m2": 23.7}, "ground_state": {"method": "r²SCAN", "program": "dft", "energy_above_hull_meV_per_atom": 6, "magnetic_order": "none"}, "notes_on_the_results": {"notes": ["The plasma frequency is 4.73 eV in the ab plane and 4.09 along c, with a root mean square of 4.53. On their own k-mesh, these sums have 0.23 states per eV and atom at the Fermi level.", "The resistivity times λ is 17.4 × 10⁻¹⁶ Ω m² in the ab plane and 23.7 along c, with a harmonic mean of 19.1."]}, "run_times": {"this_property": ["r²SCAN single point with band energies (10 atoms, 288 k-points, bands at 56 k-points): 22 s on 4 vCPUs (AMD EPYC).", "r²SCAN single point with band energies, 6 runs (10 atoms, 288 k-points): from 8 s (bands at 132 k-points) to 24 s (bands at 814 k-points) on 16 vCPUs (AMD EPYC), summing to 1.9 min.", "BoltzTraP2, band interpolation and Boltzmann transport, 4 runs (10 atoms, 8 bands): from 7 s (56 irreducible k-points) to 12 s (814 irreducible k-points) on 4 vCPUs (AMD EPYC), summing to 36 s.", "Together these used 35 vCPU-minutes."]}}